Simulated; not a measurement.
{"formula": "Ca3Hf2ZrN6", "space_group": "C2/m", "property": "dielectric response", "method": {"name": "r²SCAN perturbation theory, at 0 K", "program": "dft", "known_error": "In our tests against measurements, in r²SCAN, electronic permittivities over 5, in transition metals' compounds, were typically 16% too high (12 crystals), and static ones over 40 were from 6 to 130% too high, the largest worst (8, mostly measured at room temperature)."}, "notes": ["In our tests on crystals that have gaps under 1.5 eV and no Pb or Bi, the electronic permittivity was up to 40% off.", "The indices and the reflectance, at normal incidence, hold well below the gap and above the vibrations, and the polarisability is by Clausius and Mossotti's relation. A single permittivity is a mean over directions, and the single index and the reflectance follow from the mean electronic permittivity. The principal indices are listed lowest first, and the birefringence is their spread.", "Tensors have x along a and y in the plane of a and b, and a Born tensor is that of the atom at its site's listed position, with a row for each direction of the field. An element's sites are numbered in the structure's order.", "The listed frequencies are harmonic, at Γ and transverse, with each degenerate set given once. Stability away from Γ wasn't calculated.", "The values leave out spin–orbit coupling."], "caution": "Some of these results are doubtful; see the notes after them.", "structure": {"cell": {"a": 5.697, "b": 9.867, "c": 5.901, "beta": 108.77}, "sites": [["Ca", "2a", 0, 0, 0], ["Ca", "4g", 0, 0.3333, 0], ["Hf", "4h", 0, 0.1667, 0.5], ["Zr", "2d", 0, 0.5, 0.5], ["N", "4i", 0.2357, 0, 0.7136], ["N", "8j", 0.2389, 0.3322, 0.7136]], "relaxed_in": "r²SCAN", "starting_structure": "a calculated one from the Alexandria database"}, "values": {"static_permittivity": 66.4, "electronic_permittivity": 8.27, "ionic_permittivity": 58.1, "refractive_index": 2.88, "principal_refractive_indices": [2.687, 2.966, 2.966], "birefringence": 0.279, "reflectance_below_the_gap": 0.234, "electronic_polarisability_Å3_per_formula_unit": 26.5, "static_permittivity_tensor": [[85.4, 0, 0], [0, 85.5, 0], [0, 0, 28.3]], "electronic_permittivity_tensor": [[8.8, 0, 0], [0, 8.8, 0], [0, 0, 7.22]], "born_charges_e": [{"site": "Ca1", "mean": 2.67, "tensor": [[2.28, 0, 0], [0, 2.25, 0], [-0.02, 0, 3.49]]}, {"site": "Ca2", "mean": 2.67, "tensor": [[2.26, 0, 0], [0, 2.27, 0], [0.01, 0, 3.49]]}, {"site": "Hf", "mean": 5.24, "tensor": [[6.19, 0, 0], [0, 6.2, 0], [0, 0, 3.33]]}, {"site": "Zr", "mean": 5.51, "tensor": [[6.48, 0, 0], [0, 6.48, 0], [0, 0, 3.56]]}, {"site": "N1", "mean": -4.0, "tensor": [[-4.29, 0, -0.01], [0, -4.27, 0], [0.01, 0, -3.45]]}, {"site": "N2", "mean": -4.0, "tensor": [[-4.27, 0.01, 0], [0.01, -4.28, 0], [-0.01, 0.01, -3.45]]}], "infrared_active_frequencies_cm-1": [128, 128, 137, 214, 226, 248, 248, 257, 290, 292, 295, 384, 420, 432, 434, 487, 511, 599], "permittivity_that_each_adds": [13.6, 13.7, 0.05, 0.44, 0.32, 11.6, 10.7, 0.75, 0.0, 5.69, 0.35, 0.95, 0.0, 0.0, 0.0, 0.0, 0.0, 0.0], "other_optical_frequencies_cm-1": [114, 174, 179, 248, 285, 286, 423, 437, 438, 452, 452, 489, 511, 594, 627], "highest_polar_longitudinal_frequency_cm-1": 614}, "ground_state": {"method": "r²SCAN", "program": "dft", "energy_above_hull_meV_per_atom": 1, "magnetic_order": "none"}, "notes_on_the_results": {"notes": ["The k-mesh may be coarse for the vibrations. It wasn't refined further, since a small error in their forces would change the static permittivity by under 4%.", "Of the 58.1 that the ions add to the mean permittivity, 13.7 comes from the vibration at 128 cm⁻¹ (kinetic energy 44% Ca, 27% Hf and 25% N), 13.6 from that at 128 cm⁻¹ (44% Ca, 27% Hf and 25% N) and 11.6 from that at 248 cm⁻¹ (62% N and 38% Ca). The polar vibrations' mean frequency, weighted by what each adds and taken over inverse squares, is 165 cm⁻¹.", "The lowest optical vibration's kinetic energy is 97% Hf, and the highest one's 100% N.", "The structure's symmetry forbids piezoelectricity.", "The remaining notes are on the crystal's structure and ground state.", "At its size, the gap in r²SCAN is typically 20 to 40% too narrow, by our tests, and can be under half the real one."]}, "run_times": {"this_property": ["r²SCAN DFPT Γ-point phonons, permittivity and Born charges with their ground state (12 atoms, 100 k-points, further k-points of its own for the field's response): 3.0 min on 16 vCPUs (Intel Xeon)."]}}